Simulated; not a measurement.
{"film": "hydrogenated amorphous silicon carbonitride (SiCN:H) with 21% H", "guest": "Hf", "method": "Plane-wave PAW DFT in our DFT code, at Γ, in fixed periodic cells with one added atom of the guest. Many starts were proposed by a learned potential, and r²SCAN found every structure here, with a cutoff of 330 eV, coarse grids and a held total spin. Energies are single points at those structures, with a free spin and the program's search for lower electronic states, in r²SCAN, r²SCAN+rVV10 and PBEsol at 570 eV, and in HSE06 and DD-PBE0 at 510 eV. (The cutoffs are smooth, and the program's warnings quote their upper ends, 10% higher.) Another method may prefer another site, spin or path than r²SCAN's. DD-PBE0 is PBE0 with 1/ε∞ of exact exchange, here 0.23. A full shell with a wide gap was tested for a magnetic state only in r²SCAN. There is no spin–orbit coupling, and no thermal or zero-point term. A cell's highest filled and lowest empty Kohn–Sham levels are given where they lie at the guest, shifted for its images, which can put them outside the gap.", "cells": "The film is modelled by 5 periodic cells, with no surface, which were chosen from 12 for a low energy and a wide gap. The learned potential PET-MAD-S 1.6 then relaxed each, with or without a brief anneal, and kept whichever of 60 or more local disturbances lowered it, and r²SCAN+rVV10 relaxed it to zero stress. This record uses 2 of them. Once relaxed, the first has one twofold N.", "check_against_measurements": "We found no measured energy of solution or charge level to check these against. Ten ions' bonds in silica, two silicate glasses and As₂Se₃ were a mean of 3.7% from those in X-ray absorption, and mostly too long, which missed our mark of 3%. The measured ions have compensating charges nearby, which these lack, and six are in a glass of another composition.", "known_errors": "Cells scatter by a median 0.14 eV, and in 10 trials another seed's first search moved the stablest energy by a mean of 0.15 eV (each about 6% of a typical one), and at worst by 0.65 eV. In cells four times as large, 9 energies at charge +1 moved by a mean of 0.02 eV (about 1%), 16 at +2 by 0.10 eV (2%), and 10 at higher charges by 0.25 eV (5%), and at worst by 0.53 eV. About a tenth of charged sites have a potential that is centred away from the guest, and can be further off. VASP's r²SCAN, at the same structures, differed from 21 energies of solution by a mean of 0.04 eV (1.5%). A search twice as hard found a site over 0.1 eV lower for 16 of 81 charges, and ended that much higher for 3. Real films have rarer and deeper sites, and other defects, than a few small cells do, and their density may differ.", "film_alone": {"atoms_in_a_cell": {"Si": 46, "N": 32, "C": 26, "H": 28}, "density_g_per_cm3": 2.51, "r²SCAN_permittivity_at_Γ_as_a_median_of_three_cells": {"static": 7.48, "optical": 4.29}, "gap_at_Γ_eV": {"r²SCAN": 3.16, "r²SCAN+rVV10": 3.14, "PBEsol": 2.68, "HSE06": 3.91, "DD-PBE0": 4.5}, "flaws_summed_over_these_cells": {"N with 2 bonds": 1, "C with 5 bonds": 1, "Si with 5 bonds": 1, "N with 4 bonds": 1}}, "definitions": "An energy of solution is that of moving one atom from its own crystal (hcp Hf, relaxed in each semilocal method on a dense mesh), or from the vacuum, to the lowest site found in a cell. Any electrons go to or from the middle of that method's gap. A real contact sets another Fermi level, and each eV higher adds the charge × 1 eV, so a negative energy needn't mean that the metal dissolves. A charge is the whole cell's, and needn't be the guest's oxidation state. Its images are corrected by Kumagai and Oba's scheme. Charges from 0 to +4 were tried. A learned potential relaxed over 100 starts in a cell, in its voids and its bonds, and at each charge r²SCAN relaxed the lowest few and some others. In cell 2 r²SCAN also started from low sites found there for Sc. The guest replaces no atom, so a slow reaction with the film could end lower. A charge has values only if r²SCAN leaves no loose electron, hole or spin in the film in at least half of the cells, though the film's own bonds may take up or give a pair of electrons. A level under 0 or over the gap lies in a band. Two of the film's atoms count as bonded up to 0.33 Å over their covalent radii's sum, unless both are Si, Ge, B or P and they share two or more N, O or C neighbours. A bond is listed as broken or made only if their distance also changes by over 0.5 Å, and a metal's contacts with metals, Si or Ge aren't listed.", "stablest_charge_at_mid-gap": {"r²SCAN": "0", "r²SCAN+rVV10": "0", "PBEsol": "0", "HSE06": "0", "DD-PBE0": "0"}, "its_mean_energy_of_solution_eV": {"from_its_crystal": {"r²SCAN": -2.04, "r²SCAN+rVV10": -2.15, "PBEsol": -1.55}, "from_the_free_atom": {"r²SCAN": -8.4, "r²SCAN+rVV10": -8.84, "PBEsol": -8.61, "HSE06": -7.91, "DD-PBE0": -7.92}}, "references'_moments_μB": {"the_free_atom": 2.0}, "mean_charge_levels_over_the_valence_edge_eV": {"r²SCAN": {"+4/+2": 0.09, "+2/0": 0.99}, "r²SCAN+rVV10": {"+4/+2": 0.08, "+2/0": 1.02}, "PBEsol": {"+4/+2": 0.05, "+2/0": 0.98}, "HSE06": {"+4/+2": 0.71, "+2/0": 1.54}, "DD-PBE0": {"+4/+2": 1.0, "+2/0": 1.83}}, "methods_agree_on": {"the_stablest_charge": true, "the_sign_from_its_crystal": true, "the_sign_from_the_free_atom": true}, "by_charge": {"0": {"mean_from_its_crystal_eV": {"r²SCAN": -2.04, "r²SCAN+rVV10": -2.15, "PBEsol": -1.55}, "mean_from_the_free_atom_eV": {"r²SCAN": -8.4, "r²SCAN+rVV10": -8.84, "PBEsol": -8.61, "HSE06": -7.91, "DD-PBE0": -7.92}, "r²SCAN_lowest_sites": {"cell 1": {"film's_bonds_changed": {"broken": {"Si–C": 5, "Si–N": 4, "Si–H": 1}, "made": {"Si–C": 3, "Si–Si": 1, "Si–N": 3, "Si–H": 1}}, "neighbours_Å": "N 2.05, N 2.08, C 2.20, N 2.46, Si 2.92", "cell's_moment_μB": 0}, "cell 2": {"from_its_crystal_eV": -2.1, "film's_bonds_changed": {"broken": {"Si–N": 3, "N–H": 1, "C–H": 1}, "made": {"Si–H": 2, "Si–N": 1}}, "guest's_Bader_charge_e": 2.32, "cell's_moment_μB": 0, "lowest_empty_level": {"over_the_film's_valence_edge_eV": 2.78, "share_on_the_guest": 0.4}}}}, "+4": {"mean_from_its_crystal_eV": {"r²SCAN": 2.11, "r²SCAN+rVV10": 1.92, "PBEsol": 1.77}, "mean_from_the_free_atom_eV": {"r²SCAN": -4.25, "r²SCAN+rVV10": -4.77, "PBEsol": -5.29, "HSE06": -4.58, "DD-PBE0": -4.58}, "r²SCAN_lowest_sites": {"cell 1": {"charge_correction_in_that_eV": 3.21, "film's_bonds_changed": {"broken": {"Si–N": 2, "Si–C": 2}, "made": {"Si–C": 1, "Si–N": 3}}, "guest's_Bader_charge_e": 2.38, "cell's_moment_μB": 0, "lowest_empty_level": {"over_the_film's_valence_edge_eV": 0.94, "share_on_the_guest": 0.4}}, "cell 2": {"from_its_crystal_eV": 3.21, "charge_correction_in_that_eV": 3.36, "film's_bonds_changed": {"broken": {"Si–N": 2, "Si–H": 1}, "made": {"Si–C": 1, "N–H": 1}}, "guest's_Bader_charge_e": 2.55, "cell's_moment_μB": 0, "lowest_empty_level": {"over_the_film's_valence_edge_eV": 0.65, "share_on_the_guest": 0.56}}}}}, "doubts": ["Some of these results are doubtful; see the notes after them."], "notes_on_the_results": {"doubts": ["No lower charge than the stablest was tried.", "At charge 0 in cell 1, the guest binds to or undoes a flaw of the cell's own (C with 5 bonds, N with 2 bonds), which may hold some of the charge, and may be rarer in a real film.", "At charge 0 in cell 1, the film ends 1.31 eV lower in r²SCAN once the guest is taken out again, and that gain isn't counted.", "At charge 0 in cell 2, the guest binds to or undoes a flaw of the cell's own (N with 4 bonds, Si with 5 bonds), which may hold some of the charge, and may be rarer in a real film.", "At charge +1 in cell 1, the guest binds to or undoes a flaw of the cell's own (C with 5 bonds, N with 2 bonds), which may hold some of the charge, and may be rarer in a real film.", "At charge +1 in cell 1, the film ends 0.52 eV lower in r²SCAN once the guest is taken out again, and that gain isn't counted.", "At charge +1 in cell 2, in r²SCAN, r²SCAN+rVV10, PBEsol and HSE06, a hole lies in the film, or in a new bond between its anions.", "At charge +1 in cell 2, in DD-PBE0, much of the spin lies in the film, away from the guest.", "At charge +1 in cell 2, the guest binds to or undoes a flaw of the cell's own (N with 4 bonds, Si with 5 bonds), which may hold some of the charge, and may be rarer in a real film.", "At charge +2 in cell 1, the guest binds to or undoes a flaw of the cell's own (C with 5 bonds, N with 2 bonds), which may hold some of the charge, and may be rarer in a real film.", "At charge +2 in cell 1, the film ends 0.52 eV lower in r²SCAN once the guest is taken out again, and that gain isn't counted.", "At charge +3 in cell 1, the guest binds to or undoes a flaw of the cell's own (C with 5 bonds, N with 2 bonds), which may hold some of the charge, and may be rarer in a real film.", "At charge +3 in cell 1, the film ends 0.52 eV lower in r²SCAN once the guest is taken out again, and that gain isn't counted.", "At charge +3 in cell 2, the guest binds to or undoes a flaw of the cell's own (N with 4 bonds, Si with 5 bonds), which may hold some of the charge, and may be rarer in a real film.", "At charge +4 in cell 1, the guest binds to or undoes a flaw of the cell's own (N with 2 bonds), which may hold some of the charge, and may be rarer in a real film."]}, "run_times": ["the guest's starting places, by geometry alone, 2 runs: 10 to 11 s each on 4 vCPUs (AMD EPYC 9755).", "relaxations with a learned potential, and not DFT, 20 runs (133 atoms): 6 to 37 s each on one shared H100.", "relaxations at each charge, in r²SCAN at the searches' cutoff, in our DFT code, 2 runs (133 atoms): 156 to 213 s each on one H100.", "relaxations at each charge, in r²SCAN at the searches' cutoff, in our DFT code, 7 runs (133 atoms): 67 to 907 s each on 4 vCPUs (AMD EPYC 9755).", "single points in r²SCAN, then r²SCAN+rVV10, then PBEsol, with the search for lower states, in our DFT code, 12 runs (132 to 133 atoms): 62 to 602 s each on 8 vCPUs (AMD EPYC, AMD EPYC 9755).", "single points in HSE06, then DD-PBE0, with the search for lower states, in our DFT code, 2 runs (132 atoms): 12 s each on one H200.", "relaxations of the film with the guest taken out, in r²SCAN at the searches' cutoff, in our DFT code, 4 runs (132 atoms): 146 to 681 s each on 4 vCPUs (AMD EPYC 9755).", "single points in r²SCAN, with the search for lower states, in our DFT code, 4 runs (132 atoms): 45 to 296 s each on 8 vCPUs (AMD EPYC 9755).", "single points in HSE06, then DD-PBE0, with the search for lower states, in our DFT code, 10 runs (133 atoms): 15 to 66 s each on one H100.", "the free atom in r²SCAN, in our DFT code (1 atoms): 132 s on 8 vCPUs (AMD EPYC).", "the free atom in r²SCAN+rVV10, in our DFT code (1 atoms): 177 s on 8 vCPUs (AMD EPYC).", "the free atom in PBEsol, in our DFT code (1 atoms): 54 s on 8 vCPUs (AMD EPYC).", "the free atom in HSE06, in our DFT code (1 atoms): 108 s on 8 vCPUs (AMD EPYC).", "the free atom in DD-PBE0, in our DFT code (1 atoms): 129 s on 8 vCPUs (AMD EPYC 9755).", "the guest's own crystal, relaxed in r²SCAN, in our DFT code (2 atoms): 23 s on 8 vCPUs (AMD EPYC).", "the guest's own crystal, relaxed in r²SCAN+rVV10, in our DFT code (2 atoms): 26 s on 8 vCPUs (AMD EPYC).", "the guest's own crystal, relaxed in PBEsol, in our DFT code (2 atoms): 13 s on 8 vCPUs (AMD EPYC)."]}